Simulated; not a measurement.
{"formula": "Nb5Rh", "space_group": "Cmmm", "property": "relaxed structure and formation energy", "method": {"name": "r²SCAN", "program": "dft", "known_error": "On alloys and other crystals with few anions or none in our tests, it missed measured formation enthalpies by 0.05 eV per atom and volumes by 1.5% on average. Its competing phases and elements may have used one too. Put on one zero, their energies agreed within 0.13 meV per atom in nine of ten, but about one magnetic run in fifty ended in another state."}, "notes": ["A learned potential took the relaxation's first steps, and DFT finished it. No distortion of lower symmetry was looked for, except any that an order of spins or orbitals brings, so the crystal may be unstable against one.", "The hull is built from a list of measured and predicted phases of these elements, in the same method. Most of those were relaxed by a learned potential and then loosely by DFT, which in a few left the potential's cell as it was.", "In our tests the cohesive energies of 22 transition metals missed by 0.4 eV per atom on average, and a compound carries its elements' errors in proportion.", "The states at the Fermi level are averaged over about 0.1 eV.", "A label such as Nb1 counts that element's sites, in the structure's order.", "The formation energy is relative to bcc Nb and fcc Rh.", "Our list of phases has no other structure of this formula, so none was compared."], "values": {"formation_energy_eV_per_atom": -0.195, "energy_above_hull_meV_per_atom": 25, "cohesive_energy_eV_per_atom": 6.46, "band_gap_eV": 0.0, "states_at_fermi_level_per_eV_per_atom": 0.78, "unenhanced_sommerfeld_coefficient_mJ_per_K2_per_mol_of_atoms": 1.85, "density_g_per_cm3": 9.14, "volume_Å3_per_atom": 17.19, "magnetic_order": "none", "dimensions_of_bonding": 3, "is_polar": false, "nearest_neighbours_Å": {"Nb–Nb": 2.77, "Nb–Rh": 2.78}, "neighbours": {"Nb1": "10 Nb (4 at 2.77, 4 at 3.22 and 2 at 3.26 Å) and 4 Rh at 2.83 Å", "Nb2": "2 Rh at 2.78 Å and 12 Nb (6 at 2.83 to 2.86 and 6 at 3.22 to 3.29 Å)", "Nb3": "12 Nb (8 at 2.77 to 2.86 and 4 at 3.26 to 3.30 Å) and 2 Rh at 3.22 Å", "Rh": "12 Nb (4 at 2.78, 4 at 2.83 and 4 at 3.22 Å) and 2 Rh at 3.26 Å"}, "lowest_mixture_of_other_formulas": [{"formula": "Nb8Rh", "space_group": "I4/mmm", "share_of_atoms": 0.6, "formation_energy_eV_per_atom": -0.157, "structure_is_from": "OQMD"}, {"formula": "Nb3Rh", "space_group": "Pm-3n", "share_of_atoms": 0.4, "formation_energy_eV_per_atom": -0.315, "structure_is_from": "the Materials Project"}], "energy_above_that_mixture_meV_per_atom": 25}, "structure": {"cell": {"a": 4.622, "b": 13.671, "c": 3.264}, "sites": [["Nb", "2a", 0, 0, 0], ["Nb", "4i", 0, 0.3356, 0], ["Nb", "4j", 0, 0.1641, 0.5], ["Rh", "2c", 0.5, 0, 0.5]], "relaxed_in": "r²SCAN", "before_relaxation": {"source": "a calculated one from the Alexandria database", "space_group": "Cmmm", "cell": {"a": 4.642, "b": 13.757, "c": 3.291}, "sites": [["Nb", "2a", 0, 0, 0], ["Nb", "4i", 0, 0.3353, 0], ["Nb", "4j", 0, 0.1644, 0.5], ["Rh", "2c", 0.5, 0, 0.5]]}}, "notes_on_the_results": {"notes": ["The relaxed crystal is itself among the listed phases, one from Alexandria.", "No lower state came from starting with parallel spins."]}, "run_times": {"relaxation_and_ground_state": ["The learned potential PET-MAD, first guess at the structure, which DFT may not use (6 atoms): 10 s on 4 vCPUs (Intel Xeon).", "r²SCAN single point, 5 runs (6 atoms): from 7 s (320 k-points, light settings) to 11 s (320 k-points, spin-polarised, light settings) on 4 vCPUs (AMD EPYC), summing to 46 s.", "r²SCAN relaxation (6 atoms, 360 k-points, 6 steps): 13 s on 4 vCPUs (AMD EPYC).", "r²SCAN relaxation (6 atoms, 864 k-points, 5 steps): 8 s on 16 vCPUs (AMD EPYC).", "r²SCAN single point with band energies (6 atoms, 432 k-points, bands at 358 k-points): 5 s on 16 vCPUs (AMD EPYC).", "Together these used 8.1 vCPU-minutes."]}}